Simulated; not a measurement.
{"formula": "Na2YHgF8", "space_group": "P-1", "property": "relaxed structure and formation energy", "method": {"name": "r²SCAN", "program": "dft", "known_error": "On oxides and halides in our tests, it missed measured formation enthalpies by 0.07 eV per atom and volumes by 1% on average. Its competing phases and elements may have used any of our builds. Put on one zero, their energies agreed within 0.13 meV per atom in nine of ten, but about one magnetic run in fifty ended in another state."}, "notes": ["A learned potential took the relaxation's first steps, and DFT finished it. No distortion of lower symmetry was looked for, except any that an order of spins or orbitals brings, so the crystal may be unstable against one.", "The values with spin–orbit coupling rest on a further run, with no atom moved and the spins started along c. All the others leave it out.", "The hull is built from a list of measured and predicted phases of these elements, in the same method. Most of those were relaxed by a learned potential and then loosely by DFT, which in a few left the potential's cell as it was.", "In our tests the cohesive energies of 22 transition metals missed by 0.4 eV per atom on average, and a compound carries its elements' errors in proportion.", "A label such as F1 counts that element's sites, in the structure's order.", "The formation energy is relative to bcc Na, hcp Y (ferromagnetic in r²SCAN, unlike the real metal; the moments lower that metal by about 40 meV per Y atom), solid Hg and F₂ molecules.", "Our list of phases has no other structure of this formula, so none was compared.", "Its gap is called direct or indirect in the zone of the magnetic cell, which is twice as large as the crystal's primitive cell and folds its bands.", "r²SCAN can choose the wrong magnetic order, or give one to a crystal that really has none."], "caution": "Some of these results are doubtful; see the notes after them.", "values": {"formation_energy_eV_per_atom": -2.912, "energy_above_hull_meV_per_atom": 47, "cohesive_energy_eV_per_atom": 4.06, "band_gap_eV": 0.89, "gap_is_direct": false, "least_direct_gap_eV": 0.97, "density_g_per_cm3": 5.06, "volume_Å3_per_atom": 13.33, "magnetic_order": "antiferromagnetic", "kind_of_order_is_decided_in_this_method": false, "net_moment_μB_per_formula_unit": 0.0, "formation_energy_with_spin_orbit_eV_per_atom": -2.916, "band_gap_with_spin_orbit_eV": 0.84, "dimensions_of_bonding": 3, "is_polar": false, "nearest_neighbours_Å": {"Hg–F": 2.08, "Y–F": 2.2, "Na–F": 2.28}, "neighbours": {"Na": "8 F at 2.28 to 2.53 Å [NaF₈ cube]", "Y": "8 F at 2.20 to 2.39 Å [YF₈ cube]", "Hg": "8 F (4 at 2.08 to 2.12 and 4 at 2.56 to 2.62 Å) [HgF₄ square, angles 78 to 102°]", "F1": "1 Y at 2.20 Å, 2 Na at 2.28 and 2.31 Å and 1 Hg at 2.62 Å", "F2": "1 Hg at 2.12 Å, 1 Y at 2.39 Å and 2 Na at 2.44 and 2.53 Å", "F3": "2 Hg at 2.08 and 2.56 Å and 2 Na at 2.40 and 2.43 Å", "F4": "2 Y at 2.24 and 2.34 Å and 2 Na at 2.34 and 2.48 Å"}, "shortest_distances_of_other_pairs_Å": {"Na–Y": 3.68, "Na–Hg": 3.73, "Na–Na": 3.81, "Y–Y": 3.81, "Hg–Hg": 3.81, "Y–Hg": 3.87}, "lowest_mixture_of_other_formulas": [{"formula": "NaHgF4", "space_group": "I4/mcm", "share_of_atoms": 0.5, "formation_energy_eV_per_atom": -1.907, "structure_is_by_analogy": true}, {"formula": "NaYF4", "space_group": "P3", "share_of_atoms": 0.5, "formation_energy_eV_per_atom": -4.011, "structure_is_from": "the Materials Project"}], "energy_above_that_mixture_meV_per_atom": 47}, "structure": {"cell": {"a": 3.815, "b": 5.432, "c": 7.742, "alpha": 86.8, "beta": 90.1, "gamma": 87.43}, "sites": [["Na", "2i", 0.4987, 0.503, 0.2469], ["Y", "1a", 0, 0, 0], ["Hg", "1b", 0, 0, 0.5], ["F", "2i", 0.0205, 0.2621, 0.7741], ["F", "2i", 0.0334, 0.2091, 0.2623], ["F", "2i", 0.4381, 0.7593, 0.4887], ["F", "2i", 0.4983, 0.7703, 0.9759]], "relaxed_in": "r²SCAN", "before_relaxation": {"source": "a calculated one from the Alexandria database", "space_group": "P-1", "cell": {"a": 3.869, "b": 5.543, "c": 7.891, "alpha": 86.95, "beta": 89.99, "gamma": 87.52}, "sites": [["Na", "2i", 0.4995, 0.5049, 0.2455], ["Y", "1a", 0, 0, 0], ["Hg", "1b", 0, 0, 0.5], ["F", "2i", 0.019, 0.2598, 0.7765], ["F", "2i", 0.0326, 0.2096, 0.2607], ["F", "2i", 0.4402, 0.7582, 0.4889], ["F", "2i", 0.4977, 0.773, 0.975]]}}, "notes_on_the_results": {"notes": ["Through its 8 F, Na shares edges with 4 Na, 4 Y and 4 Hg. Through its 8 F, Y shares edges with 8 Na, 2 Y and 2 Hg. Through its 8 F, Hg shares edges with 8 Na, 2 Y and 2 Hg.", "The magnetic order is undecided, since the lowest states are too close to rank with confidence.", "The gap depends on the order: in r²SCAN and on the same k-points, another state, with a net moment of 1.0 μB per formula unit, has a gap that is 0.10 eV narrower.", "At its size, the gap in r²SCAN is typically 20 to 40% too narrow, by our tests, and can be under half the real one."]}, "run_times": {"relaxation_and_ground_state": ["The learned potential PET-MAD, first guess at the structure, which DFT may not use (12 atoms): 10 s on 4 vCPUs (Intel Xeon).", "r²SCAN single point, 2 runs (12 atoms): 9 s (120 k-points, light settings) and 17 s (60 k-points, spin-polarised) on 4 vCPUs.", "r²SCAN single point, 16 runs (spin-polarised): from 6 s (12 atoms, 120 k-points, light settings) to 23 s (24 atoms, 120 k-points) on 16 vCPUs, summing to 3.0 min.", "r²SCAN relaxation (12 atoms, 120 k-points, spin-polarised, 6 steps): 29 s on 16 vCPUs (Intel Xeon).", "r²SCAN single point with band energies, 3 runs (24 atoms, spin-polarised): from 16 s (48 k-points, bands at 16 k-points) to 52 s (120 k-points, bands at 224 k-points) on 16 vCPUs (Intel Xeon), summing to 1.7 min.", "r²SCAN+SOC single point with band energies (24 atoms, 48 k-points, bands at 16 k-points): 55 s on 16 vCPUs (Intel Xeon).", "Together these used 1.7 vCPU-hours."]}}